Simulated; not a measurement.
{"formula": "La4Cu2ZnMoO12", "space_group": "C2/m", "property": "Bader charges", "method": {"name": "r²SCAN+U (U = 3 eV on Cu and 2.7 eV on Mo), with Bader's analysis of the density", "program": "our DFT code", "known_error": "In our tests on over 100 crystals, our DFT code's and VASP's mean charges of an element differed by 0.01 e in the median, and by about 0.3 e at most, in perchlorates, where our DFT code's match a calculation with all the electrons."}, "notes": ["Sites are numbered by element in the order of the structure's list, and are given only where an element's atoms differ by 0.05 e or more.", "A Bader charge is not an oxidation state: in a salt it's usually smaller, and in an alloy it also counts how the atoms share the space.", "Our own script averages the atoms' charges, and gives any maximum of the density on a bond between two like atoms of a non-metal or metalloid to those atoms.", "The remaining notes are on the crystal's structure and ground state.", "In our tests on ten oxides and oxychlorides of divalent Cu, the gap in r²SCAN with a U missed measured ones by 0.4 eV on average, and was from 1.0 too narrow to 0.4 too wide.", "r²SCAN+U can choose the wrong magnetic order, or give one to a crystal that really has none."], "values": {"mean_charges_e": {"La": 2.2, "Cu": 1.11, "Zn": 1.27, "Mo": 2.79, "O": -1.26}, "charges_of_unlike_sites_e": {"O1": -1.33, "O2": -1.33, "O3": -1.23, "O4": -1.27, "O5": -1.12, "O6": -1.25, "O7": -1.15, "O8": -1.31, "O9": -1.31}, "mean_basin_volumes_Å3": {"La": 18.2, "Cu": 13.2, "Zn": 12.5, "Mo": 9.8, "O": 14.8}}, "structure": {"cell": {"a": 13.799, "b": 7.948, "c": 12.949, "beta": 122.17}, "sites": [["La", "2a", 0, 0, 0], ["La", "2b", 0, 0.5, 0], ["La", "4e", 0.25, 0.25, 0], ["La", "4h", 0, 0.2405, 0.5], ["La", "4i", 0.2446, 0, 0.496], ["Cu", "8j", 0.1991, 0.2154, 0.2506], ["Zn", "4i", 0.0225, 0, 0.7527], ["Mo", "4i", 0.4625, 0, 0.2532], ["O", "4i", 0.036, 0, 0.4125], ["O", "4i", 0.1279, 0, 0.9171], ["O", "4i", 0.1303, 0, 0.2524], ["O", "4i", 0.3724, 0, 0.0777], ["O", "4i", 0.4085, 0, 0.7496], ["O", "4i", 0.4535, 0, 0.5743], ["O", "8j", 0.1018, 0.2991, 0.7489], ["O", "8j", 0.1267, 0.2517, 0.0849], ["O", "8j", 0.2071, 0.2458, 0.5837]], "relaxed_in": "r²SCAN+U (U = 3 eV on Cu and 2.7 eV on Mo)", "starting_structure": "a calculated one from the Materials Project"}, "ground_state": {"method": "r²SCAN+U", "program": "our DFT code", "energy_above_hull_meV_per_atom": 18, "magnetic_order": "antiferromagnetic"}, "notes_on_the_results": {"notes": ["The remaining notes are on the crystal's structure and ground state.", "The crystal's relaxation began in space group P-1 with 40 atoms in the primitive cell, and ended within 0.03 Å of the higher symmetry of space group C2/m."]}, "run_times": {"this_property": ["Our DFT code, r²SCAN+U single point with Bader charges (40 atoms, 75 k-points, spin-polarised): 3.2 min on 16 vCPUs (AMD EPYC)."]}}